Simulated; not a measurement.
{"material": "amorphous Si₄₉H₂₀N₁₈C₁₃ at 1.963 g/cm³", "family": "covalent amorphous films", "design": {"base": "Si", "second": "H", "second_percent": 20, "third": "N", "third_percent": 18, "fourth": "C", "fourth_percent": 13, "packing": 79}, "nominal_atomic_percent": {"C": 13.0, "H": 20.0, "N": 18.0, "Si": 49.0}, "method": "One cell of this glass, which learned potentials quenched from the melt and DFT then relaxed. One cell's values scatter about the glass's. Springs hindered gas molecules from forming while it was hot, and where there is Si they also hinder any O from bonding to C or H. The density is an input. So fast a quench leaves far more dangling bonds than a real film has, and the composition may really crystallise or unmix. VASP then calculated the cells in r²SCAN+rVV10 at one k-point, without spin. A cell counts as relaxed if no force is over 0.15 eV/Å. A learned potential proposes how the ions follow a strain or a field, and directions in which it slides are pinned. That can leave one cell's modulus a fifth too high. The moduli are Voigt's averages, an upper bound. Neighbours are counted within 0.4 Å of the sum of their covalent radii but not across four-membered rings, and their means are over the atoms other than hydrogen. The mean bond length averages each kind of bond's median, and leaves out bonds to hydrogen. The formation energy is from the elements' crystals and molecules, whose runs had their own cutoff and k-meshes, with no correction. The electrons' responses are plain r²SCAN's. The spectrum is of independent electrons on a finer mesh, with the empty bands raised by HSE06's shift. The index is at 633 nm, from ε∞ in a finite field, with that spectrum's dispersion. A defect's absorption can pull a cell's index below √ε∞.", "check_against_measurements": {"summary": "Against measurements on deposited films, at their measured densities, this method's mean error, and its root-mean-square error in a change, were: Young's modulus 15% high and 31% (9 cases, and 4 with no value); index 31% high and 76% (10 cases, and 7 with no value); dielectric constant κ 4% low and 23% (13 cases, and 1 with no value). Over amorphous materials of all sorts, they were 1% high and 2% for 50 bond lengths, and 1% high and 13% for 53 coordination numbers. The index did no better than predicting no change. No formation energy or thermal conductivity was compared.", "properties": {"Young's modulus": {"bar": "missed, with an error in a change of 31%, against a bar of 22% and 143% for predicting no change", "least_change_taken_as_resolved": "37%"}, "dielectric constant κ": {"bar": "missed, with an error in a change of 23%, against a bar of 15% and 40% for predicting no change", "least_change_taken_as_resolved": "27%"}, "mean bond length": {"bar": "missed, with an error in a change of 2.7% among films, against a bar of 2% and 22% for predicting no change", "least_change_taken_as_resolved": "4%"}, "mean coordination number": {"bar": "missed, with an error in a change of 13% (15% among films), against a bar of 10% and 69% for predicting no change", "least_change_taken_as_resolved": "17%"}}, "failed": {"refractive index": "an error in a change of 76%, against a bar of 3.5% and 18% for predicting no change"}}, "atoms_in_the_cell": {"C": 15, "H": 23, "N": 21, "Si": 57}, "density_g_per_cm3": 1.963, "youngs_modulus_gpa": 84.392, "mean_coordination": 3.688, "mean_bond_length_angstrom": 1.972, "formation_energy_ev_per_atom": -0.16, "pressure_gpa": -4.876, "static_dielectric_constant": 10.051, "refractive_index": 2.586, "bulk_modulus_gpa": 39.298, "shear_modulus_gpa": 36.947, "electronic_dielectric_constant": 6.666, "hse06_gap_between_levels_at_gamma_ev": 1.097, "failures": [], "structure_from_the_learned_potential": {"cubic_cell_side_angstrom": 12.108, "positions_angstrom": {"C": [[10.501, 6.254, 7.308], [6.825, 7.716, 11.86], [10.449, 9.32, 8.679], [8.774, 0.946, 3.087], [4.166, 8.254, 11.982], [10.629, 8.543, 5.401], [8.297, 8.595, 7.281], [11.331, 8.13, 2.162], [5.497, 10.749, 11.915], [11.24, 10.909, 0.976], [5.856, 12.042, 2.497], [11.136, 11.138, 3.873], [6.017, 8.798, 2.395], [3.185, 7.517, 2.723], [7.576, 9.789, 9.913]], "H": [[3.975, 3.13, 9.884], [3.368, 12.017, 1.112], [10.34, 0.626, 11.117], [8.802, 2.923, 11.228], [0.353, 3.355, 9.026], [7.08, 0.336, 10.35], [4.009, 6.102, 8.013], [4.828, 0.434, 5.03], [1.285, 11.898, 2.397], [5.247, 10.256, 4.6], [10.337, 3.056, 3.927], [6.12, 2.194, 9.225], [0.621, 0.162, 11.096], [0.751, 4.392, 5.359], [1.279, 2.455, 0.368], [5.398, 7.074, 4.333], [1.827, 10.114, 8.9], [3.196, 8.77, 7.429], [10.534, 1.926, 9.088], [11.444, 2.837, 11.143], [10.443, 2.229, 5.916], [6.526, 4.03, 6.342], [2.692, 4.935, 9.689]], "N": [[7.442, 4.887, 0.037], [1.436, 5.72, 7.494], [0.206, 8.813, 11.271], [2.267, 7.505, 9.519], [9.488, 8.858, 12.041], [8.67, 10.757, 5.308], [7.196, 2.099, 0.939], [8.99, 7.026, 9.808], [9.605, 3.582, 1.555], [0.544, 8.268, 7.583], [11.916, 6.505, 9.844], [8.202, 11.491, 0.44], [11.634, 1.65, 2.181], [7.794, 8.046, 4.521], [10.102, 4.469, 9.601], [8.435, 7.129, 1.905], [1.889, 9.348, 1.341], [8.804, 9.951, 2.614], [1.636, 6.702, 0.128], [5.687, 5.925, 1.877], [10.396, 6.02, 0.119]], "Si": [[11.501, 9.398, 6.947], [5.56, 1.156, 3.955], [9.339, 11.729, 6.672], [9.948, 7.479, 1.067], [7.816, 8.507, 2.849], [6.72, 7.615, 7.482], [7.637, 5.91, 8.911], [8.233, 8.349, 10.907], [2.03, 6.198, 3.507], [1.145, 5.798, 5.73], [8.291, 3.385, 0.424], [5.401, 2.983, 10.261], [4.828, 0.071, 0.91], [9.403, 10.336, 0.987], [2.645, 4.08, 2.697], [7.553, 0.547, 1.695], [4.804, 4.289, 1.69], [0.074, 6.633, 8.099], [11.753, 6.419, 2.957], [0.225, 9.261, 0.916], [9.09, 2.074, 6.529], [11.913, 12.013, 2.394], [6.747, 6.797, 5.199], [11.2, 9.684, 10.312], [11.176, 3.103, 9.72], [10.085, 2.291, 2.692], [0.606, 2.982, 1.584], [4.166, 9.821, 10.793], [6.366, 5.043, 10.674], [11.933, 11.446, 5.64], [4.984, 7.26, 2.722], [7.152, 6.337, 0.959], [11.095, 6.733, 5.457], [4.655, 3.34, 3.835], [5.298, 7.246, 10.837], [9.299, 11.261, 3.758], [10.949, 4.765, 1.348], [9.459, 4.701, 7.934], [1.574, 9.698, 4.862], [6.614, 4.293, 4.861], [11.378, 11.725, 11.394], [5.863, 8.963, 9.249], [5.153, 10.323, 3.11], [8.711, 10.088, 8.389], [7.754, 1.966, 4.507], [2.666, 7.784, 0.856], [11.561, 9.262, 3.881], [1.043, 7.309, 10.813], [2.023, 8.76, 8.331], [9.627, 7.7, 8.196], [5.716, 9.013, 0.568], [7.133, 11.196, 11.146], [2.684, 6.004, 8.677], [10.408, 5.938, 10.476], [2.786, 9.45, 2.869], [8.824, 8.988, 5.57], [5.521, 2.335, 0.396]]}}, "structure_relaxed_by_dft": {"cubic_cell_side_angstrom": 12.108, "positions_angstrom": {"C": [[10.507, 6.235, 7.3], [6.842, 7.677, 11.848], [10.532, 9.337, 8.618], [8.782, 0.931, 3.094], [4.17, 8.225, 11.927], [10.612, 8.515, 5.368], [8.328, 8.602, 7.308], [11.327, 8.098, 2.186], [5.474, 10.728, 11.906], [11.234, 10.867, 0.965], [5.852, 12.013, 2.497], [11.167, 11.124, 3.883], [6.013, 8.768, 2.383], [3.169, 7.512, 2.707], [7.616, 9.778, 9.921]], "H": [[4.029, 3.069, 9.801], [3.35, 12.042, 1.106], [10.295, 0.49, 11.071], [8.752, 2.886, 11.178], [0.456, 3.319, 9.241], [7.1, 0.328, 10.383], [4.025, 6.435, 7.856], [4.911, 0.407, 5.076], [1.298, 11.864, 2.348], [5.252, 10.219, 4.59], [10.341, 3.062, 3.888], [6.212, 2.181, 9.224], [0.602, 0.35, 11.276], [0.734, 4.457, 5.314], [1.286, 2.417, 0.336], [5.347, 7.066, 4.373], [1.017, 10.065, 9.291], [2.883, 9.631, 7.737], [10.609, 1.911, 9.144], [11.349, 2.828, 11.268], [10.514, 2.318, 5.909], [6.544, 3.967, 6.314], [2.957, 5.075, 9.588]], "N": [[7.427, 4.856, 0.047], [1.496, 5.766, 7.459], [0.175, 8.76, 11.267], [2.236, 7.578, 9.498], [9.43, 8.803, 0.039], [8.689, 10.77, 5.337], [7.195, 2.061, 0.936], [9.031, 7.025, 9.802], [9.597, 3.544, 1.514], [0.562, 8.276, 7.532], [11.934, 6.486, 9.812], [8.2, 11.45, 0.468], [11.641, 1.623, 2.161], [7.76, 8.053, 4.543], [10.153, 4.447, 9.607], [8.416, 7.071, 1.958], [1.876, 9.308, 1.29], [8.808, 9.927, 2.646], [1.655, 6.647, 0.103], [5.656, 5.898, 1.856], [10.399, 6.0, 0.116]], "Si": [[11.497, 9.394, 6.846], [5.59, 1.128, 3.964], [9.4, 11.741, 6.691], [9.916, 7.454, 1.105], [7.804, 8.486, 2.859], [6.744, 7.633, 7.528], [7.674, 5.912, 8.91], [8.264, 8.346, 10.933], [2.022, 6.19, 3.481], [1.174, 5.848, 5.709], [8.276, 3.343, 0.394], [5.444, 2.957, 10.235], [4.817, 0.048, 0.906], [9.399, 10.29, 1.0], [2.635, 4.062, 2.673], [7.556, 0.511, 1.7], [4.791, 4.257, 1.676], [0.092, 6.618, 8.064], [11.737, 6.363, 2.976], [0.199, 9.219, 0.889], [9.162, 2.108, 6.502], [11.925, 11.978, 2.372], [6.72, 6.808, 5.211], [11.623, 9.797, 10.058], [11.214, 3.087, 9.819], [10.088, 2.265, 2.663], [0.612, 2.944, 1.553], [4.023, 9.876, 10.767], [6.388, 5.036, 10.665], [11.867, 11.511, 5.72], [4.966, 7.25, 2.681], [7.15, 6.315, 0.972], [11.094, 6.707, 5.452], [4.652, 3.284, 3.783], [5.328, 7.22, 10.804], [9.31, 11.24, 3.77], [10.933, 4.738, 1.328], [9.47, 4.688, 7.966], [1.594, 9.591, 4.844], [6.607, 4.256, 4.833], [11.431, 11.707, 11.397], [5.82, 8.99, 9.251], [5.144, 10.292, 3.103], [8.769, 10.093, 8.418], [7.77, 1.98, 4.491], [2.68, 7.763, 0.802], [11.54, 9.224, 3.843], [1.03, 7.28, 10.817], [1.839, 8.903, 8.479], [9.678, 7.714, 8.201], [5.699, 8.982, 0.543], [7.131, 11.173, 11.161], [2.761, 6.146, 8.594], [10.425, 5.936, 10.468], [2.751, 9.445, 2.82], [8.816, 8.988, 5.584], [5.527, 2.307, 0.375]]}}, "run_times": ["melt and quenches on learned NEPs in LAMMPS, and an anneal on PET-MAD-S 1.6, 6 runs (115 to 116 atoms): 4,613 to 6,545 s each on 4 vCPUs (AMD EPYC).", "r²SCAN+rVV10 relaxation in VASP, 6 runs (115 to 116 atoms): 504 to 2,557 s each on 16 vCPUs (AMD EPYC, Intel Xeon).", "r²SCAN response to a field in VASP, 2 runs (116 atoms): 2,012 to 2,351 s each on 16 vCPUs (AMD EPYC).", "r²SCAN response to a field in VASP (again, by damped steps, as the Born charges had missed their sum rule), 2 runs (116 atoms): 5,787 to 8,835 s each on 16 vCPUs (AMD EPYC).", "r²SCAN+rVV10 force constants in VASP, 2 runs (116 atoms): 823 to 1,240 s each on 16 vCPUs (AMD EPYC, Intel Xeon).", "r²SCAN+rVV10 elastic constants in VASP, 6 runs (115 to 116 atoms): 919 to 1,799 s each on 16 vCPUs (AMD EPYC, Intel Xeon).", "HSE06 levels in VASP, 4 runs (115 to 116 atoms): 157 to 860 s each on 16 vCPUs (AMD EPYC).", "r²SCAN optical spectrum in VASP, 4 runs (115 to 116 atoms): 518 to 929 s each on 16 vCPUs (AMD EPYC, Intel Xeon).", "r²SCAN response to a field in VASP, with no result, 2 runs: 70 to 203 s each on 16 vCPUs (AMD EPYC, Intel Xeon)."]}